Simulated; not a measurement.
{"formula": "C10H10N8", "space_group": "P2_1/c", "property": "relaxed structure and formation energy", "method": {"name": "r²SCAN+rVV10", "program": "dft", "known_error": "On molecular and organic crystals with hydrogen in our tests, none with a Hubbard U, it put 14 formation energies 0.1 eV per atom below their measured enthalpies, and made volumes 5% too small, on average. Its competing phases and elements may have used any of our builds. Put on one zero, their energies agreed within 0.13 meV per atom in nine of ten, but about one magnetic run in fifty ended in another state."}, "notes": ["The hull is built from a list of measured and predicted phases of these elements, in the same method. Most of those were relaxed by a learned potential and then loosely by DFT, which in a few left the potential's cell as it was.", "The formation energy leaves out zero-point energy, which matters with so much hydrogen, and in our tests those of compounds rich in N–H bonds lay 0.06 to 0.19 eV per atom below their measured enthalpies.", "The cohesive energy is relative to free atoms, and not to free molecules.", "An organic compound can lie far above the hull and still keep, since its bonds change only over high barriers.", "The groups are judged by their atoms' distances, and leave out bonds to metals.", "A label such as C1 counts that element's sites, in the structure's order.", "The formation energy is relative to graphite, H₂ molecules and N₂ molecules.", "Our list of phases has no other structure of this formula, so none was compared."], "caution": "Some of these results are doubtful; see the notes after them.", "structure": {"cell": {"a": 8.283, "b": 6.691, "c": 9.293, "beta": 95.36}, "sites": [["C", "4e", 0.0781, 0.2182, 0.4436], ["C", "4e", 0.1968, 0.1288, 0.9964], ["C", "4e", 0.2923, 0.1474, 0.1282], ["C", "4e", 0.305, 0.6802, 0.4668], ["C", "4e", 0.3886, 0.6677, 0.6031], ["H", "4e", 0.0344, 0.1506, 0.7444], ["H", "4e", 0.0823, 0.6432, 0.2284], ["H", "4e", 0.2926, 0.2142, 0.6891], ["H", "4e", 0.3153, 0.6883, 0.8996], ["H", "4e", 0.4594, 0.707, 0.149], ["N", "4e", 0.0057, 0.7499, 0.1846], ["N", "4e", 0.057, 0.0662, 0.5296], ["N", "4e", 0.2089, 0.5334, 0.4135], ["N", "4e", 0.3858, -0.0009, 0.1823]], "relaxed_in": "r²SCAN+rVV10", "before_relaxation": {"source": "a measured one from the Crystallography Open Database", "space_group": "P2_1/c", "cell": {"a": 8.658, "b": 6.668, "c": 9.616, "beta": 97.68}, "sites": [["C", "4e", 0.0772, 0.2155, 0.4473], ["C", "4e", 0.1948, 0.1312, 0.9992], ["C", "4e", 0.2874, 0.147, 0.1289], ["C", "4e", 0.3036, 0.6731, 0.4697], ["C", "4e", 0.3874, 0.6595, 0.6012], ["H", "4e", 0.026, 0.154, 0.768], ["H", "4e", 0.071, 0.649, 0.2148], ["H", "4e", 0.2823, 0.2359, 0.6806], ["H", "4e", 0.3149, 0.7134, 0.9158], ["H", "4e", 0.4498, 0.7331, 0.1353], ["N", "4e", 0.0036, 0.746, 0.1799], ["N", "4e", 0.0573, 0.0667, 0.5307], ["N", "4e", 0.2067, 0.5286, 0.4171], ["N", "4e", 0.3821, 0.0024, 0.1813]]}}, "values": {"formation_energy_eV_per_atom": 0.026, "energy_above_hull_meV_per_atom": 222, "cohesive_energy_eV_per_atom": 4.93, "band_gap_eV": 1.46, "gap_is_direct": false, "least_direct_gap_eV": 1.48, "density_g_per_cm3": 1.57, "volume_Å3_per_atom": 9.16, "magnetic_order": "none", "covalent_groups_of_non_metals_per_formula_unit": {"C10H10N8": 1}, "dimensions_of_bonding": 0, "is_polar": false, "nearest_neighbours_Å": {"H–N": 1.01, "C–H": 1.09, "C–N": 1.32}, "neighbours": {"C1": "2 N at 1.32 and 1.34 Å and 1 C at 1.47 Å", "C2": "1 N at 1.34 Å and 2 C at 1.40 and 1.47 Å", "C3, C4 and C5": "1 H at 1.09 Å, 1 N at 1.33 to 1.34 Å and 1 C at 1.39 to 1.40 Å (N–C–C 121 to 122°)", "H1 and H2": "1 N at 1.01 Å, facing 1 N at 2.06 to 2.10 Å (N–H···N 147 to 149°)", "H3, H4 and H5": "1 C at 1.09 Å", "N1": "2 H at 1.01 Å (116° apart) and 1 C at 1.34 Å", "N2": "1 C at 1.32 Å and 1 N at 1.37 Å (C–N–N 112°)", "N3 and N4": "2 C at 1.33 to 1.34 Å (117° apart)"}, "lowest_mixture_of_other_formulas": [{"formula": "C3H6N6", "space_group": "P2_1/c", "share_of_atoms": 0.625, "formation_energy_eV_per_atom": -0.23}, {"formula": "C", "share_of_atoms": 0.232}, {"formula": "NH3", "space_group": "P2_13", "share_of_atoms": 0.143, "formation_energy_eV_per_atom": -0.365, "structure_is_from": "the Materials Project"}], "energy_above_that_mixture_meV_per_atom": 222}, "measured": ["Measured at 295 K: a = 8.658 Å, b = 6.668 Å, c = 9.616 Å and β = 97.68° (Zhang et al., Acta Crystallographica E, 2009; COD 2222597). The relaxed volume is 6.8% smaller. In the measured cell, the relaxed fractional coordinates put every atom but H within 0.06 Å of its measured place, and every H within 0.25 Å. A measured place of H is often rough, above all where it was found with X-rays, which hardly see H and put it too near the atom that it is bonded to."], "notes_on_the_results": {"notes": ["DFT reaches this structure both by itself and after a learned potential has taken the relaxation's first steps. No distortion of lower symmetry was looked for, except any that an order of spins or orbitals brings, so the crystal may be unstable against one.", "Its volume ends 7% smaller than in the measured structure from which it began. The calculation leaves out thermal and zero-point expansion.", "The strongest bonds, judged by their lengths, form separate C₁₀H₁₀N₈ groups, and the shortest contact between those is H–H at 2.01 Å. Between atoms other than H it is N–N at 2.96 Å.", "No moments survive from a start with parallel spins.", "The band gap is indirect, from Γ to the zone-boundary point k = (0.5, 0, 0). The least direct gap lies at the zone-boundary point k = (0.5, 0, 0). Here k is in the reciprocal axes of the conventional cell.", "In our tests on crystals of molecules, so narrow a gap in r²SCAN+rVV10 was typically 25 to 40% narrower than HSE06's, which may itself be too narrow."]}, "run_times": {"relaxation_and_ground_state": ["The learned potential PET-MAD, first guess at the structure, which DFT may not use (56 atoms): 31 s on 4 vCPUs (Intel Xeon).", "r²SCAN+rVV10 single point, 2 runs (56 atoms, spin-polarised): 8 s (18 k-points) and 36 s (16 k-points) on 16 vCPUs.", "r²SCAN+rVV10 relaxation, 4 runs (56 atoms): from 8 s (24 k-points, 2 steps) to 23 s (16 k-points, 15 steps) on 16 vCPUs (AMD EPYC), summing to 52 s.", "r²SCAN+rVV10 single point with band energies, 3 runs (56 atoms, 24 k-points): from 7 s (bands at 10 k-points) to 16 s (bands at 35 k-points) on 16 vCPUs, summing to 38 s.", "Together these used 38 vCPU-minutes."]}}